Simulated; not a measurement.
{"formula": "PuSb", "space_group": "P4/mmm", "property": "electric field gradients and quadrupole couplings", "method": {"name": "r²SCAN+rVV10", "program": "dft", "known_error": "In our tests on 74 crystals, none a known magnet or with a U, 83 quadrupole couplings lay typically 10% from the measured ones, but small ones can be far off, and in four salts with nearly degenerate d orbitals Fe's Mössbauer splittings were mostly 1.6 to 3 times too large."}, "notes": ["The gradients are for atoms at rest. Vzz is the tensor's principal value of largest size. A coupling is the size of eQVzz/h, for the isotope's tabulated quadrupole moment Q (Stone, IAEA, INDC(NDS)-0833, 2021).", "Spin–orbit coupling is left out, which can move the gradients at and beside Pu and Sb. In our tests it moved some heavy elements' by next to nothing, and Bi's in Bi₂Se₃ by over half.", "The gradients are those of the magnetic state, whose order, uneven filling of the orbitals or slight distortion can give a site a gradient or an asymmetry that the structure's symmetry forbids. Where it makes a site's atoms differ, the largest is given. An NQR line leaves out the hyperfine field of that order, which would split it.", "The remaining notes are on the crystal's structure and ground state.", "A partly filled 5f shell has several states in r²SCAN, and a calculation can end in one that is up to 0.1 eV per atom above the lowest, with another gap and another ranking of the magnetic orders. In our tests, r²SCAN's volumes for metals with moments on plutonium ran from 6% too small to 10% too large. An order of the 5f electrons can distort a crystal far more here than it really does: in our tests it strained a cubic one by 3.5%.", "The ground state's moments on plutonium are the spins alone, without the orbital moments that spin–orbit coupling brings. The real moments on plutonium, and their order, may be quite different, and in many such metals they vanish.", "DFT can miss strong correlation in the 5f bands of plutonium, so the real states at the Fermi level may be quite different.", "r²SCAN+rVV10 can give a metal moments that are too large, or that the real one lacks, and can choose the wrong order."], "caution": "The crystal's structure or ground state is in some doubt; see the notes after the results.", "values": {"sites": {"Pu": {"Vzz_1e21_V_per_m2": null}, "Sb": {"Vzz_1e21_V_per_m2": 31.7, "asymmetry": 0.0, "Vzz_axis": "along c (towards a neighbouring Sb)", "isotope": "121Sb", "quadrupole_coupling_size_MHz": 416, "highest_NQR_line_MHz": 125}}}, "structure": {"cell": {"a": 4.089, "c": 3.206}, "sites": [["Pu", "1a", 0, 0, 0], ["Sb", "1d", 0.5, 0.5, 0.5]], "relaxed_in": "r²SCAN+rVV10", "starting_structure": "a calculated one from the Materials Project"}, "ground_state": {"method": "r²SCAN+rVV10", "program": "dft", "energy_above_hull_meV_per_atom": 39, "magnetic_order": "ferromagnetic", "kind_of_order_is_decided_in_this_method": false}, "notes_on_the_results": {"notes": ["In 10²¹ V/m², Vzz comes out as +29.9 (asymmetry 0.00) at Pu. That isn't given as a value, since the f shell may be partly filled, and this calculation can't be relied on for which of its orbitals are filled.", "By Löwdin's projections, Sb's p orbital along the axis of Vzz holds 0.95 electrons, and the two across it 1.19 each on average. These counts move charge from anions to cations, so they compare only between sites with like neighbours, and to about 0.03 electron. In our tests such counts followed large changes of a gradient, but not always those of about 10%.", "The remaining notes are on the crystal's structure and ground state.", "The crystal's relaxation moved far from the starting structure.", "The crystal lies 39 meV per atom above another structure of this formula, a measured one (COD 1537951) in space group Fm-3m.", "The magnetic order is undecided, since an order that lay near or below parallel spins in rougher runs has no final run on this structure.", "Spin–orbit coupling takes the ground state's density of states at the Fermi level from 1.06 to 1.97 per eV per atom. So large a change may come from a sharp peak, and is then unreliable. The coupling's change in the states at the Fermi level is only rough, above all near a band's edge, since its tetrahedra aren't corrected for the bands' curvature."]}, "run_times": {"this_property": ["r²SCAN+rVV10 single point with electric field gradients (4 atoms, 9,200 k-points, spin-polarised): 5.9 min on 16 vCPUs (Intel Xeon).", "r²SCAN+rVV10 single point with electric field gradients (4 atoms, 3,528 k-points, spin-polarised): 2.8 min on 4 vCPUs (AMD EPYC).", "r²SCAN+rVV10 single point (4 atoms, 1,980 k-points, spin-polarised): 4.4 min on 4 vCPUs (Intel Xeon).", "Together these used 2.1 vCPU-hours."]}}